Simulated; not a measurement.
{"formula": "B4O5F2", "space_group": "C2/m", "property": "spin–orbit splittings at the band edges", "method": {"name": "r²SCAN with spin–orbit coupling", "program": "dft", "known_error": "In our tests on 11 semiconductors with no atom heavier than tellurium, r²SCAN's split-off energies were typically 5% under the measured ones (in Carrier and Wei, arXiv:cond-mat/0403409), while its gaps are usually too narrow, and its spin splittings have had only one test against measurement (Sakano et al., arXiv:1205.3005)."}, "notes": ["The bands, and so the gap, were made self-consistent with spin–orbit coupling, with no atom moved.", "The crystal has an inversion, which with time reversal keeps every level twofold, so no band's spins are split.", "Coordinates of k are in the reciprocal axes of the conventional cell.", "The remaining notes are on the crystal's structure and ground state.", "The gap in r²SCAN+rVV10 is typically 20 to 30% too narrow, by our tests."], "values": {"r²SCAN_gap_without_the_coupling_eV": 6.05, "r²SCAN_gap_with_the_coupling_eV": 6.05, "valence_top_at": "zone-boundary point k = (0, 0, 0.5)", "conduction_bottom_at": "zone-boundary point k = (1, 0, −0.5)", "valence_spin_splitting_meV": 0, "valence_spin_splitting_coefficient_α_eV_Å": 0, "conduction_spin_splitting_meV": 0, "conduction_spin_splitting_coefficient_α_eV_Å": 0}, "structure": {"cell": {"a": 10.336, "b": 4.72, "c": 6.924, "beta": 133.95}, "sites": [["B", "4i", 0.0323, 0, 0.8412], ["B", "4i", 0.4807, 0, 0.7446], ["O", "2a", 0, 0, 0], ["O", "8j", 0.0526, 0.2495, 0.7635], ["F", "4i", 0.3299, 0, 0.6958]], "relaxed_in": "r²SCAN+rVV10", "starting_structure": "a calculated one from the Alexandria database"}, "ground_state": {"method": "r²SCAN+rVV10", "program": "dft", "energy_above_hull_meV_per_atom": 74, "magnetic_order": "none"}, "notes_on_the_results": {"notes": ["Without the coupling, neither edge is a threefold level that lies clear of the other bands, so no split-off energy is given."]}, "run_times": {"this_property": ["r²SCAN single point, 2 runs (11 atoms): 6 s (75 k-points) and 11 s (320 k-points) on 4 vCPUs (AMD EPYC).", "r²SCAN single point with band energies (11 atoms, 75 k-points, bands at 170 k-points): 5 s on 16 vCPUs (AMD EPYC).", "r²SCAN single point with band energies (11 atoms, 75 k-points, bands at 21 k-points): 6 s on 4 vCPUs (AMD EPYC).", "r²SCAN+SOC single point with band energies (11 atoms, 75 k-points, with a search for the band edges over many further k-points): 7 s on 16 vCPUs (AMD EPYC).", "Together these used 4.7 vCPU-minutes."]}}